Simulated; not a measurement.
{"formula": "InSbTe2", "space_group": "R3m", "property": "electric field gradients and quadrupole couplings", "method": {"name": "r²SCAN+rVV10", "program": "dft", "known_error": "In our tests on 74 crystals, 83 quadrupole couplings of various elements lay typically 10% from the measured ones, and within 25% four times in five, though small ones can be far off."}, "notes": ["The gradients are for atoms at rest. Vzz is the tensor's principal value of largest size. A coupling is the size of eQVzz/h, for the isotope's tabulated quadrupole moment Q (Stone, IAEA, INDC(NDS)-0833, 2021). A site's number counts its element's sites in the structure's order.", "Spin–orbit coupling is left out, which can move the gradients at and beside In, Sb and Te. In our tests it moved some heavy elements' by next to nothing, and Bi's in Bi₂Se₃ by over half."], "caution": "Some of these results are doubtful; see the notes after them.", "values": {"sites": {"In": {"Vzz_1e21_V_per_m2": -3.0, "asymmetry": 0.0, "isotope": "115In", "quadrupole_coupling_size_MHz": 56.0, "highest_NQR_line_MHz": 9.33}, "Sb": {"Vzz_1e21_V_per_m2": 0.42, "asymmetry": 0.0, "Vzz_axis": "along c", "isotope": "121Sb", "quadrupole_coupling_size_MHz": 5.55, "highest_NQR_line_MHz": 1.67}, "Te1": {"Vzz_1e21_V_per_m2": 6.0, "asymmetry": 0.0}, "Te2": {"Vzz_1e21_V_per_m2": 1.2, "asymmetry": 0.0}}}, "structure": {"cell": {"a": 4.329, "c": 24.197}, "sites": [["In", "3a", 0, 0, 0], ["Sb", "3a", 0, 0, 0.1735], ["Te", "3a", 0, 0, 0.5848], ["Te", "3a", 0, 0, 0.7681]], "relaxed_in": "r²SCAN+rVV10", "starting_structure": "a calculated one from the Alexandria database"}, "ground_state": {"method": "r²SCAN+rVV10", "program": "dft", "energy_above_hull_meV_per_atom": 135, "magnetic_order": "none"}, "notes_on_the_results": {"notes": ["At Sb, a coarser mesh of k-points changes the gradient by 8%.", "By Löwdin's projections, Sb's p orbital along the axis of Vzz holds 0.90 electrons, and the two across it 0.92 each on average. These counts move charge from anions to cations, so they compare only between sites with like neighbours, and to about 0.03 electron. In our tests an imbalance of under 0.2 electron followed the gradient poorly.", "At In, Te1 and Te2, a coarser mesh of k-points may change the gradient by up to a quarter, or by 0.04 × 10²¹ V/m² where it is small.", "The remaining notes are on the crystal's structure and ground state.", "Another structure of this formula, one built by analogy with a form of TlSbTe₂, in space group R-3m, lies 47 meV per atom below the crystal."]}, "run_times": {"this_property": ["r²SCAN+rVV10 single point with electric field gradients, 2 runs (4 atoms): 16 s (3,200 k-points) and 27 s (8,788 k-points) on 16 vCPUs (AMD EPYC).", "r²SCAN+rVV10 single point (4 atoms, 2,025 k-points): 40 s on 4 vCPUs (AMD EPYC).", "Together these used 14 vCPU-minutes."]}}